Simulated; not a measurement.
{"formula": "MnO", "space_group": "R-3m", "property": "relaxed structure and ground state", "method": {"name": "PBEsol", "program": "VASP 6.6.1", "in_general": "The crystal is relaxed with density functional theory in VASP, a plane-wave PAW code, using PBEsol, a GGA functional, with spin. DFT starts from a learned potential's guess (PET-MAD or PET-OMat) where that lies near the starting structure, and from the starting structure too where the guess goes far. A few collinear magnetic orders are tried wherever a moment survives, and the relaxation keeps the starting symmetry unless such an order lowers it. All this is at 0 K, for perfectly ordered crystals, without zero-point energy, spin–orbit coupling, a Hubbard U or long-range dispersion forces. VASP gives the energies, forces and stresses, and our own optimiser moves the atoms and the cell, with the stress corrected for the finite cutoff."}, "values": {"volume_Å3_per_atom": 10.39, "density_g_per_cm3": 5.67, "formation_energy_eV_per_atom": -1.195, "band_gap_eV": 0.86, "least_direct_gap_eV": 1.14, "magnetic_order": "antiferromagnetic", "net_spin_moment_μB_per_formula_unit": 0.0, "largest_atomic_spin_moment_μB": 3.96}, "structure": {"cell": {"a": 3.146, "c": 7.276}, "sites": [["Mn", "3a", 0, 0, 0], ["O", "3b", 0, 0, 0.5]], "relaxed_in": "PBEsol", "starting_structure": "a measured one from the Crystallography Open Database", "before_relaxation": {"space_group": "Fm-3m", "cell": {"a": 4.446}, "sites": [["Mn", "4a", 0, 0, 0], ["O", "4b", 0.5, 0.5, 0.5]]}}, "measured": ["Measured at an unlisted temperature, in space group Fm-3m: a = 4.446 Å (Zhang, Physics and Chemistry of Minerals, 1999; COD 9006658). The relaxed volume is 5.4% smaller. The relaxed crystal is less symmetric than the measured one: its cell's shape differs by strains of up to 3.8%."], "notes_on_the_results": {"notes": ["Relaxed MnO: space group R-3m, 2 atoms in the primitive cell, 10.39 Å³ per atom, 5.67 g/cm³", "The crystal began in space group Fm-3m with 2 atoms in the primitive cell, and lost some of that symmetry.", "Neighbours: Mn has 6 O at 2.18 Å [MnO₆ octahedron]. O has 6 Mn at 2.18 Å. The shortest Mn–Mn distance is 3.03 Å.", "Formation energy: −1.195 eV per atom, from α-Mn (space group I-43m, taken as ferrimagnetic, unlike the real metal) and O₂ molecules.", "Magnetism: antiferromagnetic, with no net moment. Spins are opposed in all of the Mn–Mn pairs at 3.03 Å and in none at 3.15 Å. The spins form alternating (001) layers, 2.4 Å apart. In the usual cubic axes of the undistorted crystal, they are (111) layers. The pairs that O bridges at over 140° are Mn–O–Mn at 4.37 Å (180°), all opposed. The moments within atomic spheres, whose radii are about 0.4 of each atom's shortest bond and so grow with it, are Mn ±3.96 μB.", "This is the lowest state found from five collinear starts. On the structure relaxed from parallel spins, rougher runs with fewer k-points give the states these energies in meV per Mn, by the share of Mn–Mn pairs that are opposed: this order (half at 3.06 Å and all at 4.33 Å), −121; 2/3 at 3.06 Å and 1/3 at 4.33 Å, −82; 2/3 at 3.06 Å and none at 4.33 Å, −66; 1/3 at 3.06 Å and 1/3 at 4.33 Å, −41; parallel, 0. With each relaxed and with the full k-points, this state lies 142 meV per Mn below parallel spins. In the list, the states at −82, −66, −41 and 0 are metals.", "Band gap (PBEsol): 0.86 eV, indirect. The least direct gap is 1.14 eV. That is in the zone of the magnetic cell, which is twice as large as the crystal's primitive cell and folds its bands."]}, "run_times": {"this_calculation": ["VASP, PBEsol single point, 9 runs (spin-polarised): from 6 s (2 atoms, 9×9×9 k-mesh, light settings) to 28 s (4 atoms, 500 k-points) on 16 vCPUs, summing to 2.8 min.", "The learned potential PET-OMat, finite-difference Hessian to precondition DFT's relaxation, 4 runs: from 7 s (2 atoms) to 11 s (4 atoms) on 4 vCPUs (AMD EPYC), summing to 34 s.", "VASP, PBEsol relaxation, 4 runs (spin-polarised): from 39 s (2 atoms, 17×17×17 k-mesh, 3 steps) to 56 s (4 atoms, 256 k-points, 3 steps) on 16 vCPUs, summing to 3.0 min.", "VASP, PBEsol single point with band energies (4 atoms, 500 k-points, bands at 341 k-points, spin-polarised): 47 s on 16 vCPUs (AMD EPYC).", "Together these used 1.8 vCPU-hours."]}}